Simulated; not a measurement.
{"formula": "MgCl2·2H2O", "space_group": "C2/m", "property": "spin–orbit splittings at the band edges", "method": {"name": "r²SCAN with spin–orbit coupling", "program": "dft", "known_error": "In our tests on 11 semiconductors with no atom heavier than tellurium, r²SCAN's split-off energies were typically 5% under the measured ones (in Carrier and Wei, arXiv:cond-mat/0403409), while its gaps are usually too narrow, and its spin splittings have had only one test against measurement (Sakano et al., arXiv:1205.3005)."}, "notes": ["The bands, and so the gap, were made self-consistent with spin–orbit coupling, with no atom moved.", "The crystal has an inversion, which with time reversal keeps every level twofold, so no band's spins are split.", "The remaining notes are on the crystal's structure and ground state.", "The gap in r²SCAN+rVV10 is typically 20 to 30% too narrow, by our tests."], "structure": {"cell": {"a": 7.2, "b": 8.464, "c": 3.627, "beta": 98.17}, "sites": [["Mg", "2a", 0, 0, 0], ["O", "4g", 0, 0.2385, 0], ["H", "8j", 0.0836, 0.3072, 0.1628], ["Cl", "4i", 0.2451, 0, 0.5536]], "relaxed_in": "r²SCAN+rVV10", "starting_structure": "a measured one from the Crystallography Open Database"}, "values": {"r²SCAN_gap_without_the_coupling_eV": 6.17, "r²SCAN_gap_with_the_coupling_eV": 6.17, "valence_top_at": "Γ", "conduction_bottom_at": "Γ", "valence_spin_splitting_meV": 0, "valence_spin_splitting_coefficient_α_eV_Å": 0, "conduction_spin_splitting_meV": 0, "conduction_spin_splitting_coefficient_α_eV_Å": 0}, "ground_state": {"method": "r²SCAN+rVV10", "program": "dft", "energy_above_hull_meV_per_atom": 0, "magnetic_order": "none"}, "notes_on_the_results": {"notes": ["Without the coupling, neither edge is a threefold level that lies clear of the other bands, so no split-off energy is given."]}, "run_times": {"this_property": ["r²SCAN single point, 2 runs (9 atoms): 6 s (96 k-points) and 11 s (360 k-points) on 4 vCPUs (AMD EPYC).", "r²SCAN single point with band energies, 2 runs (9 atoms, 96 k-points): 6 s (bands at 5 k-points) and 11 s (bands at 158 k-points) on 4 vCPUs (AMD EPYC).", "r²SCAN+SOC single point with band energies (9 atoms, 96 k-points, with a search for the band edges over many further k-points): 7 s on 16 vCPUs (AMD EPYC).", "Together these used 4.1 vCPU-minutes."]}}